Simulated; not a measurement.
{"formula": "Rb2BaPu2O7", "space_group": "I4/mmm", "property": "refractive index and optical absorption", "method": {"name": "r²SCAN by independent particles, moved to HSE06's gap, without excitons, local fields, phonons or spin–orbit coupling", "program": "dft", "known_error": "In our test on PbTe, whose gap spin–orbit coupling nearly closes, this method falsely made it a solar cell of 28% efficiency."}, "notes": ["Spin–orbit coupling, which is left out, splits a partly filled f shell, and may change the gap and this spectrum markedly.", "The onsets share the error of HSE06's gap. We have no test on such magnets, and in our tests on four magnetic dioxides of actinides HSE06 missed the measured gap by 0.3 eV on average.", "The remaining notes are on the crystal's structure and ground state.", "A partly filled 5f shell has several states in r²SCAN, and a calculation can end in one that is up to 0.1 eV per atom above the lowest, with another gap and another ranking of the magnetic orders.", "r²SCAN puts the filled 5f levels of plutonium too high and the empty ones too low, so the real gap may be much wider than r²SCAN's, as it was by 1.5 to 2 eV in our tests of three dioxides.", "With spin–orbit coupling a gap in r²SCAN is usually too narrow, so it needn't be nearer the real one than the gap without.", "r²SCAN can choose the wrong magnetic order, or give one to a crystal that really has none."], "caution": "Some of these results are doubtful; see the notes after them.", "structure": {"cell": {"a": 4.351, "c": 22.576}, "sites": [["Rb", "4e", 0, 0, 0.1912], ["Ba", "2a", 0, 0, 0], ["Pu", "4e", 0, 0, 0.4043], ["O", "2b", 0, 0, 0.5], ["O", "4e", 0, 0, 0.3174], ["O", "8g", 0, 0.5, 0.0874]], "relaxed_in": "r²SCAN", "starting_structure": "a calculated one from the Alexandria database"}, "values": {"refractive_index_at_long_wavelengths": 2.03, "electronic_permittivity": 4.1, "refractive_index_at_589_nm": 2.1, "refractive_index_at_589_nm_by_polarisation": {"across c": 2.08, "along c": 2.14}, "birefringence_at_long_wavelengths": 0.067, "birefringence_at_589_nm": 0.074, "abbe_number": null, "onset_of_direct_absorption_at_1_per_μm_eV": 2.93, "onset_above_band_gap_eV": 0.43, "onset_of_direct_absorption_at_10_per_μm_eV": 3.45, "direct_absorption_at_589_nm_per_μm": 0, "efficiency_of_an_ideal_solar_cell_0.5_μm_thick_by_direct_absorption_percent": 5.8}, "ground_state": {"method": "r²SCAN", "program": "dft", "energy_above_hull_meV_per_atom": 0, "magnetic_order": "ferrimagnetic"}, "notes_on_the_results": {"notes": ["Spin–orbit coupling takes much of r²SCAN's gap, so this spectrum, which lacks it, may be far from the real one.", "Every transition is moved up by 1.62 eV, which makes the least direct gap 2.51 eV, as in HSE06. That is also its band gap, to within 0.02 eV.", "The transition across r²SCAN's least direct gap is weak: its Kane energy 2|p|²/m is 0.01 eV, as a mean over polarisations (0.02 across c and 0.00 along c). That is summed over the 2 transitions within about 0.03 eV of the lowest. No transition at that point up to 3.0 eV higher has a mean Kane energy of 1 eV.", "Direct absorption that is under 1 per μm, but can still matter in a thick piece, begins at the least direct gap of 2.51 eV.", "Some polarisation reaches 1 per μm at 2.51 eV, but from 2.59 to 2.91 eV none does, and only at 3.08 eV do they all. By axis, it is first reached at 2.52 eV across c and 2.94 eV along c. In between, the strongest absorption falls back to 0.07 per μm, at 2.72 eV.", "Up to 10 eV, the mean ε₂, smoothed by 0.1 eV, has peaks of 1.2 at 3.5 eV, 2.7 at 4.9 eV and 5.2 at 7.4 eV.", "The mean index rises by 0.0640 from 656 to 486 nm, for an Abbe number of 17.3, which doesn't count, since the crystal absorbs at or near those wavelengths.", "Sunlight (AM1.5G) offers 6.2 mA/cm² above the band gap of 2.50 eV, of which a film 500 nm thick on a mirror, with no reflection at its front, absorbs 2.9. With only the radiative loss of a perfect absorber with that gap, a film's efficiency would be 5.8%. That is as uncertain as the absorption near the edge.", "The shift exceeds the gap that it corrects, so the strength of the absorption near the edge is uncertain. Where that absorption is strong, the index is uncertain too, even at long wavelengths. In a magnet one shift for all transitions is crude, and those within an ion's own shell, which colour many such crystals, are missing. Its magnetic order, with its orbitals, has less symmetry than the given structure, and so adds to any difference between polarisations. Domains, or warmth, would average that part out. With Pu, spin–orbit coupling could lower the edge by anything from almost nothing to about 1.2 eV, and no value from this spectrum is corrected for that. If p, d or f levels of Pu form a band edge, spin–orbit coupling mixes them, which can brighten a weak or forbidden transition, though not one that parity forbids, and can shrink the spread between polarisations. r²SCAN misplaces the f levels of Pu, so the transitions from or to them are unreliable.", "The order of its spins splits polarisations that the given structure makes alike, so the spread of the onsets is unsure, and the birefringence may owe something to that order.", "A weaker band lies below the main absorption, and the onset at 1 per μm may be either's.", "The remaining notes are on the crystal's structure and ground state.", "The ground state's moments on plutonium are the spins alone, without the orbital moments that spin–orbit coupling brings. The real moments on plutonium, and their order, may be quite different, or they may vanish.", "Its opposed Pu moments are equal, as in an antiferromagnet, and it counts as ferrimagnetic only because the cell that was calculated lacks the symmetry that relates their sites in the structure that is given.", "In its magnetic order, a distortion shifts atoms by up to 0.03 Å, which is averaged out in the structure that is given."]}, "run_times": {"this_property": ["HSE06 single point with band energies, 2 runs (24 atoms, 25 k-points, bands at 5 k-points, spin-polarised): 28 to 31 min each on 16 vCPUs (Intel Xeon).", "PBEsol+U single point, 2 runs (24 atoms, 10 k-points, spin-polarised): 34 to 53 s each on 4 vCPUs (Intel Xeon).", "PBEsol+U search for the lowest filling of the orbitals (24 atoms, 10 k-points, spin-polarised, light settings): 3.5 min on 4 vCPUs (Intel Xeon).", "r²SCAN single point with independent-particle optics, 2 runs (24 atoms, 120 k-points, spin-polarised): 83 s (1 k-point for the optics, 91 empty bands) and 28 min (143 empty bands, k·p interpolation between the k-points) on 16 vCPUs (AMD EPYC).", "Together these used 24 vCPU-hours."]}}